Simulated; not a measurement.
{"formula": "MnFe6Co2", "space_group": "C2/m", "property": "Bader charges", "method": {"name": "r²SCAN, with Bader's analysis of the density", "program": "our DFT code", "known_error": "In our tests on over 100 crystals, our DFT code's and VASP's mean charges of an element differed by 0.01 e in the median, and by about 0.3 e at most, in perchlorates, where our DFT code's match a calculation with all the electrons."}, "notes": ["Sites are numbered by element in the order of the structure's list, and are given only where an element's atoms differ by 0.05 e or more.", "A Bader charge is not an oxidation state: in a salt it's usually smaller, and in an alloy it also counts how the atoms share the space.", "Our own script averages the atoms' charges, and gives any maximum of the density on a bond between two like atoms of a non-metal or metalloid to those atoms.", "Electrons between the atoms, as in an electride, count as an atom's unless the density has a maximum there.", "The remaining notes are on the crystal's structure and ground state.", "r²SCAN puts the magnetic metals Cr, Fe and Co too low in energy beside many of their compounds, so one that has been made can seem unstable, most of all where that element is among its competing phases.", "r²SCAN can give a metal moments that are too large, or that the real one lacks, and can choose the wrong order."], "structure": {"cell": {"a": 11.944, "b": 4.02, "c": 4.775, "beta": 112.62}, "sites": [["Mn", "2a", 0, 0, 0], ["Fe", "4i", 0.2221, 0, 0.1027], ["Fe", "4i", 0.3343, 0, 0.668], ["Fe", "4i", 0.4406, 0, 0.2293], ["Co", "4i", 0.1125, 0, 0.5617]], "relaxed_in": "r²SCAN", "starting_structure": "a calculated one from the Alexandria database"}, "values": {"mean_charges_e": {"Mn": 0.32, "Fe": 0.04, "Co": -0.28}, "charges_of_unlike_sites_e": {"Fe1": 0.01, "Fe2": 0.09, "Fe3": 0.01}, "mean_basin_volumes_Å3": {"Mn": 11.3, "Fe": 11.7, "Co": 12.2}}, "ground_state": {"method": "r²SCAN", "program": "our DFT code", "energy_above_hull_meV_per_atom": 82, "magnetic_order": "ferromagnetic"}, "run_times": {"this_property": ["Our DFT code, r²SCAN single point with Bader charges (9 atoms, 864 k-points, spin-polarised): 77 s on 16 vCPUs (AMD EPYC)."]}}